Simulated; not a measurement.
{"formula": "NiRuZnAl", "space_group": "Pmmm", "property": "orbital make-up of the electronic states", "method": {"name": "r²SCAN, with Löwdin's projections of the states", "program": "our DFT code", "known_error": "In our tests on 61 crystals, our DFT code and VASP agreed within 0.05 eV on a centre and 1 point on a share nine times in ten, but another choice of orbitals often changes a share by 10 to 60% of itself, and typically moves a centre by 0.1 eV, or by 0.3 for an early metal's d and 0.7 for a metal's p."}, "notes": ["Our DFT code projects the states on free atoms' orbitals, made orthogonal by Löwdin's method, and our own script averages over energy, so counts and shares are approximate.", "A shell's centre is the mean energy of the middle 80% of its filled states, over all its element's atoms, and its marks are the means around their 10% and 90% points. Its count includes its share of the bonds, so a formally empty shell has one too.", "In our tests against measurement (in arXiv:1505.05245 and arXiv:2007.11150), r²SCAN put the d states of Zn and Cd 1.6 to 3.2 eV too high.", "Energies are from the Fermi level, and states are counted down to −12 eV, or −17 for Zn 3d and Al 3p. A shell may have gaps between its marks, so its centre is a mean and needn't be a level. Weight in a distant band can pull a mark far out, and the centre too.", "Densities of states are of both spins, and are converged to about 5%, except beside narrow peaks and in dips. Those at the Fermi level are averaged over about 0.1 eV, so beside a steep edge they take in its tail.", "The rest of the states lies in shells that aren't named, such as most elements' outer s, or in no orbital, as between the atoms. Most metals' empty p shells aren't projected on, so their neighbours' counts and shares take in part of that weight."], "values": {"filled_shells": {"Ni 3d": {"electrons_per_atom": 9.0, "centre_eV": -1.56, "lower_mark_eV": -3.2, "upper_mark_eV": -0.6}, "Ru 4d": {"electrons_per_atom": 7.8, "centre_eV": -2.22, "lower_mark_eV": -5.1, "upper_mark_eV": -0.5}, "Zn 3d": {"electrons_per_atom": 9.9, "centre_eV": -7.08, "lower_mark_eV": -7.4, "upper_mark_eV": -6.2}, "Al 3p": {"electrons_per_atom": 2.3, "centre_eV": -3.99, "lower_mark_eV": -7.4, "upper_mark_eV": -1.3}}, "states_at_the_fermi_level_per_eV_per_atom": 0.42, "mean_states_per_eV_per_atom_in_ranges_from_the_fermi_level": {"−1.5 to 0 eV": 1.37, "−0.3 to 0 eV": 0.59, "0 to 0.3 eV": 0.31, "0 to 1.5 eV": 0.29}, "shares_at_the_fermi_level_percent": {"Ru 4d": 56, "Ni 3d": 22, "Al 3p": 9, "Zn 3d": 3, "the rest": 11}, "states_at_the_fermi_level_per_eV_per_atom_of_its_element": {"Ni 3d": 0.38, "Ru 4d": 0.94, "Zn 3d": 0.044, "Al 3p": 0.14}}, "structure": {"cell": {"a": 3.067, "b": 4.007, "c": 4.078}, "sites": [["Ni", "1a", 0, 0, 0], ["Ru", "1g", 0, 0.5, 0.5], ["Zn", "1f", 0.5, 0.5, 0], ["Al", "1d", 0.5, 0, 0.5]], "relaxed_in": "r²SCAN", "starting_structure": "a calculated one from the Alexandria database"}, "ground_state": {"method": "r²SCAN", "program": "our DFT code", "energy_above_hull_meV_per_atom": 48, "magnetic_order": "none"}, "notes_on_the_results": {"notes": ["Within 1.5 eV of the Fermi level the density of states, per eV and atom and averaged over about 0.1 eV, is highest (2.05) at −1.10 eV. It stays above half of that from −1.88 to −0.38 eV, which reaches beyond those 1.5 eV. Within 1.5 eV of the Fermi level it is lowest (0.18) at +0.70 eV."]}, "run_times": {"this_property": ["Our DFT code, r²SCAN single point with density of states (4 atoms, 972 k-points, 5,376-point k-mesh for the density of states): 30 s on 4 vCPUs (AMD EPYC)."]}}